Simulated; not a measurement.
{"formula": "Y3ZnN", "space_group": "Pnma", "property": "orbital make-up of the electronic states", "method": {"name": "r²SCAN, with Löwdin's projections of the states", "program": "our DFT code", "known_error": "In our tests on 61 crystals, our DFT code and VASP agreed within 0.05 eV on a centre and 1 point on a share nine times in ten, but another choice of orbitals often changes a share by 10 to 60% of itself, and typically moves a centre by 0.1 eV, or by 0.3 for an early metal's d and 0.7 for a metal's p."}, "notes": ["Our DFT code projects the states on free atoms' orbitals, made orthogonal by Löwdin's method, and our own script averages over energy, so counts and shares are approximate.", "A shell's centre is the mean energy of the middle 80% of its filled states, over all its element's atoms, and its marks are the means around their 10% and 90% points. Its count includes its share of the bonds, so a formally empty shell has one too.", "What a shell has below the lowest energy that is counted, as in the 2s bands of N, O and F, is left out, so its count can be short.", "In our tests against measurement (in arXiv:1505.05245 and arXiv:2007.11150), r²SCAN put the d states of Zn and Cd 1.6 to 3.2 eV too high.", "Energies are from the Fermi level, and states are counted down to −12 eV, or −17 for Zn 3d. A shell may have gaps between its marks, so its centre is a mean and needn't be a level. Weight in a distant band can pull a mark far out, and the centre too.", "Densities of states are of both spins, and are converged to about 5%, except beside narrow peaks and in dips. Those at the Fermi level are averaged over about 0.1 eV, so beside a steep edge they take in its tail.", "The rest of the states lies in shells that aren't named, such as most elements' outer s, or in no orbital, as between the atoms. Most metals' empty p shells aren't projected on, so their neighbours' counts and shares take in part of that weight.", "The d shell of Y is wide enough to take in part of the neighbours' states, so its weight in the filled states and at the Fermi level can be too high."], "caution": "The crystal's structure or ground state is in some doubt; see the notes after the results.", "structure": {"cell": {"a": 6.754, "b": 9.478, "c": 6.641}, "sites": [["Y", "4c", 0.0068, 0.25, 0.0819], ["Y", "8d", 0.2365, 0.041, 0.7358], ["Zn", "4c", 0.4854, 0.25, 0.9876], ["N", "4a", 0, 0, 0]], "relaxed_in": "r²SCAN", "starting_structure": "a calculated one from the Alexandria database"}, "values": {"filled_shells": {"Y 4d": {"electrons_per_atom": 2.0, "centre_eV": -1.95, "lower_mark_eV": -4.6, "upper_mark_eV": -0.5}, "Zn 3d": {"electrons_per_atom": 9.9, "centre_eV": -7.01, "lower_mark_eV": -7.1, "upper_mark_eV": -7.0}, "N 2p": {"electrons_per_atom": 4.2, "centre_eV": -3.75, "lower_mark_eV": -4.8, "upper_mark_eV": -2.7}}, "states_at_the_fermi_level_per_eV_per_atom": 0.1, "mean_states_per_eV_per_atom_in_ranges_from_the_fermi_level": {"−1.5 to 0 eV": 0.6, "−0.3 to 0 eV": 0.12, "0 to 0.3 eV": 0.25, "0 to 1.5 eV": 0.62}, "shares_at_the_fermi_level_percent": {"Y 4d": 82, "N 2p": 2, "Zn 3d": 1, "the rest": 16}, "states_at_the_fermi_level_per_eV_per_atom_of_its_element": {"Y 4d": 0.14, "Zn 3d": 0.004, "N 2p": 0.008}}, "ground_state": {"method": "r²SCAN", "program": "our DFT code", "energy_above_hull_meV_per_atom": 0, "magnetic_order": "none"}, "notes_on_the_results": {"notes": ["Within 1.5 eV of the Fermi level the density of states, per eV and atom and averaged over about 0.1 eV, is highest (0.99) at the upper end of that range. Within 1.5 eV of the Fermi level it is lowest (0.090) at −0.05 eV.", "The remaining notes are on the crystal's structure and ground state.", "The ground state's bands, in r²SCAN, touch or overlap only slightly, and that functional can close a real gap."]}, "run_times": {"this_property": ["Our DFT code, r²SCAN single point with density of states (20 atoms, 144 k-points, 700-point k-mesh for the density of states): 59 s on 16 vCPUs (AMD EPYC)."]}}